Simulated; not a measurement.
{"formula": "FeGe2F6", "space_group": "C2/c", "property": "refractive index and optical absorption", "method": {"name": "r²SCAN+U+rVV10 by independent particles, moved to HSE06's gap, without excitons, local fields, phonons or spin–orbit coupling", "program": "dft", "known_error": "We have no test on magnets, and in our tests on 54 other crystals with direct gaps over 1.2 eV, it missed the refractive index measured below the gap by 3% on average."}, "notes": ["In a magnet one shift for all transitions is crude, and those within an ion's own shell, which colour many such crystals, are missing.", "The onsets share the error of HSE06's gap. In our tests on 44 magnetic insulators of 3d metals, HSE06 missed the measured gap, mostly an edge of absorption, by 0.7 eV on average, and was usually too wide.", "The remaining notes are on the crystal's structure and ground state.", "In our tests on five chlorides and bromides, the gap in r²SCAN with a U was up to 1.5 eV too narrow. We have tested no fluoride, whose gap may be several eV too narrow.", "r²SCAN+U+rVV10 can choose the wrong magnetic order, or give one to a crystal that really has none."], "caution": "Some of these results are doubtful; see the notes after them.", "structure": {"cell": {"a": 12.156, "b": 8.614, "c": 5.333, "beta": 112.99}, "sites": [["Fe", "4e", 0, 0.1119, 0.25], ["Ge", "8f", 0.213, 0.3449, 0.1996], ["F", "8f", 0.0495, 0.2941, 0.0663], ["F", "8f", 0.1105, 0.0288, 0.632], ["F", "8f", 0.1732, 0.497, 0.4278]], "relaxed_in": "r²SCAN+U+rVV10 (U = 2.5 eV on Fe)", "starting_structure": "a calculated one from the Alexandria database"}, "values": {"refractive_index_at_long_wavelengths": 1.9, "electronic_permittivity": 3.59, "refractive_index_at_589_nm": 2.13, "refractive_index_at_589_nm_by_polarisation": {"perpendicular to the bc plane": 1.79, "along b": 1.83, "along c": 2.66}, "birefringence_at_long_wavelengths": 0.428, "birefringence_at_589_nm": 0.87, "abbe_number": null, "onset_of_direct_absorption_at_1_per_μm_eV": 2.3, "onset_above_band_gap_eV": 0.43, "onset_of_direct_absorption_at_10_per_μm_eV": 2.55, "direct_absorption_at_589_nm_per_μm": 0.76, "efficiency_of_an_ideal_solar_cell_0.5_μm_thick_by_direct_absorption_percent": 17.4}, "ground_state": {"method": "r²SCAN+U+rVV10", "program": "dft", "energy_above_hull_meV_per_atom": 155, "magnetic_order": "antiferromagnetic"}, "notes_on_the_results": {"notes": ["Every transition is moved up by 0.49 eV, which makes the least direct gap 1.94 eV, as in HSE06. The band gap in HSE06 is 1.87 eV, and without phonons nothing is absorbed between the two.", "The transition across r²SCAN+U+rVV10's least direct gap, at Γ, is weak: its Kane energy 2|p|²/m is 0.05 eV, as a mean over polarisations. The first transition at that point whose mean Kane energy is 1 eV or more lies 0.39 eV higher.", "Direct absorption that is under 1 per μm, but can still matter in a thick piece, begins at the least direct gap of 1.94 eV.", "Some polarisation reaches 1 per μm at 2.00 eV, and at 2.77 eV all of them do, a spread of 0.77 eV. The first polarisation lies at 41° from c and the last along b, 90° apart. In between, the strongest absorption falls back to 1.2 per μm, at 2.27 eV.", "Up to 9 eV, the mean ε₂, smoothed by 0.1 eV, has peaks of 2.5 at 2.8 eV, 2.4 at 4.2 eV and 1.6 at 5.9 eV.", "Light of 589 nm lies above the direct gap, so the index there is the real part of a complex one, which we haven't tested and which can change fast with the wavelength. The mean index rises by 0.2557 from 656 to 486 nm, for an Abbe number of 4.4, which doesn't count, since the crystal absorbs at or near those wavelengths.", "Sunlight (AM1.5G) offers 17.8 mA/cm² above the band gap of 1.87 eV, of which a film 500 nm thick on a mirror, with no reflection at its front, absorbs 12.1 by direct transitions. With only the radiative loss of a perfect absorber with that gap, a film's efficiency would be 17.4%.", "The remaining notes are on the crystal's structure and ground state.", "The crystal's relaxation moved far from the starting structure."]}, "run_times": {"this_property": ["HSE06 single point with band energies (18 atoms, 36 k-points, bands at 4 k-points, spin-polarised): 86 s on 16 vCPUs (AMD EPYC).", "r²SCAN+U+rVV10 single point with independent-particle optics (18 atoms, 144 k-points, 151 bands, k·p interpolation between the k-points, spin-polarised): 88 s on 16 vCPUs (AMD EPYC).", "r²SCAN+U+rVV10 single point with independent-particle optics (18 atoms, 144 k-points, 1 k-point for the optics, 34 empty bands, spin-polarised): 2.0 min on 16 vCPUs (AMD EPYC).", "Together these used 78 vCPU-minutes."]}}